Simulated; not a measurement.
{"formula": "MgCo6Zn6", "space_group": "Immm", "property": "electric field gradients and quadrupole couplings", "method": {"name": "r²SCAN", "program": "dft", "known_error": "In our tests on 74 crystals, none a known magnet or with a U, 83 quadrupole couplings lay typically 10% from the measured ones, but small ones can be far off, and in four salts with nearly degenerate d orbitals Fe's Mössbauer splittings were mostly 1.6 to 3 times too large."}, "notes": ["The gradients are for atoms at rest. Vzz is the tensor's principal value of largest size. A coupling is the size of eQVzz/h, for the isotope's tabulated quadrupole moment Q (Stone, IAEA, INDC(NDS)-0833, 2021). A site's number counts its element's sites in the structure's order.", "The gradients are those of the magnetic state, whose order, uneven filling of the orbitals or slight distortion can give a site a gradient or an asymmetry that the structure's symmetry forbids. Where it makes a site's atoms differ, the largest is given. An NQR line leaves out the hyperfine field of that order, which would split it.", "The remaining notes are on the crystal's structure and ground state.", "r²SCAN puts the magnetic metals Cr, Fe and Co too low in energy beside many of their compounds, so one that has been made can seem unstable, most of all where that element is among its competing phases.", "r²SCAN can give a metal moments that are too large, or that the real one lacks, and can choose the wrong order."], "caution": "Some of these results are doubtful; see the notes after them.", "values": {"sites": {"Mg": {"Vzz_1e21_V_per_m2": -0.29, "asymmetry": 0.28, "isotope": "25Mg", "quadrupole_coupling_size_MHz": 1.38, "highest_NQR_line_MHz": 0.409}, "Co1": {"Vzz_1e21_V_per_m2": -1.12, "asymmetry": 0.03, "Vzz_axis": "along c", "isotope": "59Co", "quadrupole_coupling_size_MHz": 11.3, "highest_NQR_line_MHz": 2.43}, "Co2": {"Vzz_1e21_V_per_m2": -1.02, "asymmetry": 0.94, "Vzz_axis": "at 29° to its shortest bond (to Co)", "isotope": "59Co", "quadrupole_coupling_size_MHz": 10.4, "highest_NQR_line_MHz": 2.02}, "Zn1": {"Vzz_1e21_V_per_m2": 8.75, "asymmetry": 0.12, "isotope": "67Zn", "quadrupole_coupling_size_MHz": 25.8, "highest_NQR_line_MHz": 7.72}, "Zn2": {"Vzz_1e21_V_per_m2": -9.6, "asymmetry": 0.14, "isotope": "67Zn", "quadrupole_coupling_size_MHz": 28.3, "highest_NQR_line_MHz": 8.46}, "Zn3": {"Vzz_1e21_V_per_m2": -10.5, "asymmetry": 0.16, "isotope": "67Zn", "quadrupole_coupling_size_MHz": 31.1, "highest_NQR_line_MHz": 9.28}}}, "structure": {"cell": {"a": 4.837, "b": 8.446, "c": 8.38}, "sites": [["Mg", "2a", 0, 0, 0], ["Co", "4h", 0, 0.259, 0.5], ["Co", "8k", 0.25, 0.25, 0.25], ["Zn", "4g", 0, 0.3267, 0], ["Zn", "4i", 0, 0, 0.344], ["Zn", "4j", 0.5, 0, 0.1856]], "relaxed_in": "r²SCAN", "starting_structure": "a calculated one from the Alexandria database"}, "ground_state": {"method": "r²SCAN", "program": "dft", "energy_above_hull_meV_per_atom": 48, "magnetic_order": "ferromagnetic"}, "notes_on_the_results": {"notes": ["At Co1, a coarser mesh of k-points changes the gradient by 13%.", "At Co2, a coarser mesh of k-points changes the gradient by 18%.", "By Löwdin's projections, Co1's d orbitals hold 7.92 electrons, and dxy + dx²−y² − (dxz + dyz)/2 − dz² is +0.23, with z along the axis of Vzz; Co2's d orbitals hold 7.94 electrons, and dxy + dx²−y² − (dxz + dyz)/2 − dz² is +0.20, with z along the axis of Vzz. These counts move charge from anions to cations, so they compare only between sites with like neighbours, and to about 0.03 electron. A positive imbalance makes Vzz more positive, but uneven p orbitals, which aren't counted, often outweigh it.", "At Mg, Zn1, Zn2 and Zn3, a coarser mesh of k-points may change the gradient by up to a quarter, or by 0.04 × 10²¹ V/m² where it is small.", "Where the asymmetry is near 1, Vzz's sign and axis say little."]}, "run_times": {"this_property": ["r²SCAN single point with electric field gradients, 2 runs (13 atoms, spin-polarised): 50 s (500 k-points) and 3.1 min (1,215 k-points) on 16 vCPUs (Intel Xeon).", "r²SCAN single point (13 atoms, 576 k-points, spin-polarised): 79 s on 16 vCPUs (Intel Xeon).", "Together these used 85 vCPU-minutes."]}}